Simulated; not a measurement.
{"formula": "Cu2P7", "space_group": "C2/m", "property": "point defect", "of": {"defect": "Si on P's site", "site": ["P", "8j", 0.0192, 0.2538, 0.5781]}, "method": {"name": "r²SCAN supercell at one k-point, searched from several starting structures in PBEsol, corrected for its size, and set against HSE06's band edges", "program": "VASP 6.6.1, with our DFT code for the band edges and the permittivity, and pydefect 0.10.1 for the correction", "known_error": "Twenty-four acceptors' levels were 0.26 eV from measured ones on average, and mostly too deep; formation energies were 0.5 eV off for Schottky and Frenkel pairs, nearly all in halides, and a like calculation of neutral oxygen vacancies was 0.8 eV off."}, "notes": ["Charges from +1 to −1 were calculated, in a supercell of 108 atoms whose images lie 12.6 Å apart. There, at one mean-value k-point, away from Γ, VASP relaxed ten defect structures with PBEsol, and then, with r²SCAN, the best at each charge that the defect held. A relaxation stops, often at its first step in the second functional, once it is predicted to gain under 4 meV more in the first or 8 meV in the second, and that gain is counted. One that runs out of steps may have up to 50 meV left. The size correction (after Kumagai and Oba) uses a static permittivity of 12.8 to 13.3 by axis. Of three sites it is on the one that is lowest at a charge of −1, by 0.06 and 0.08 eV in PBEsol. Its other charges were started only there, and on another site its levels may differ. Of the nine sites that P has, only three were calculated.", "Only the nearest neighbours are listed, so longer bonds may be left out."], "values": {"host_band_gap_eV": 1.29, "stable_charges": [0, -1], "transition_levels": [{"charges": "0/-1", "above_valence_band_eV": 0.04, "below_conduction_band_eV": 1.24, "kind": "shallow acceptor"}], "formation_energy_with_fermi_level_at_valence_band_top_eV": {"0": 1.46, "-1": 1.5}, "formation_energy_with_fermi_level_in_mid_gap_eV": 0.86, "growth_for_these_energies": {"favours_the_defect": "most", "chemical_potentials_from_elements_at_0_K_eV": {"Si": -0.51, "P": -0.12}, "in_equilibrium_with": ["solid CuP₂ from the Materials Project", "solid CuSi₂P₃ from Alexandria"]}}, "structure": {"cell": {"a": 12.646, "b": 7.243, "c": 14.646, "beta": 107.51}, "sites": [["Cu", "4i", 0.0337, 0, 0.3557], ["Cu", "4i", 0.1562, 0, 0.9669], ["Cu", "4i", 0.2813, 0, 0.5732], ["Cu", "4i", 0.3809, 0, 0.2061], ["P", "4i", 0.1042, 0, 0.796], ["P", "4i", 0.2233, 0, 0.4074], ["P", "4i", 0.3462, 0, 0.0442], ["P", "4i", 0.472, 0, 0.6445], ["P", "8j", 0.0192, 0.2538, 0.5781], ["P", "8j", 0.0924, 0.2646, 0.0181], ["P", "8j", 0.1195, 0.3425, 0.1692], ["P", "8j", 0.2017, 0.2422, 0.6225], ["P", "8j", 0.2053, 0.2346, 0.7758]], "relaxed_in": "r²SCAN", "starting_structure": "a calculated one from the Materials Project"}, "ground_state": {"method": "r²SCAN", "program": "our DFT code", "energy_above_hull_meV_per_atom": 0, "magnetic_order": "none"}, "notes_on_the_results": {"notes": ["Aligned by the mean electrostatic potential, HSE06's valence-band top lies 0.43 eV below r²SCAN's, and its conduction-band bottom 0.04 eV above r²SCAN's, whose gap is 0.82 eV with the supercell's settings. Unless it is said below, a deep level stays put while those edges move, so its depth changes by that edge's shift.", "The level (0/−1) is shallow: no deeper state of its hole was found by a search that began in PBEsol, and a hydrogen-like model with a calculated band mass of 0.55 free-electron masses binds it by roughly 0.043 eV.", "At a charge of −1, it has 3 P at 2.24 Å and 1 Cu at 2.28 Å, where P had 3 P at 2.20 Å and 1 Cu at 2.27 Å.", "The remaining notes are on the crystal's structure and ground state.", "At its size, the gap in r²SCAN is typically 20 to 40% too narrow, by our tests, and can be under half the real one."]}, "run_times": {"this_property": ["Our DFT code, r²SCAN single point (36 atoms, 15 k-points): 27 s on 4 vCPUs (Intel Xeon Platinum 8223CL).", "Our DFT code, HSE06 single point with band energies (36 atoms, 30 k-points, bands at 1 k-point): 8.2 min on 32 vCPUs (Intel Xeon).", "Our DFT code, r²SCAN single point with band energies (36 atoms, 32 k-points, bands at 4 k-points): 19 s on 4 vCPUs (AMD EPYC 9R45).", "Our DFT code, r²SCAN DFPT Γ-point phonons, permittivity and Born charges with their ground state (36 atoms, 64 k-points, further k-points of its own for the field's response): 10 min on 16 vCPUs (Intel Xeon 6975P-C).", "pydefect, finite-size charge corrections, 9 runs: 2 to 3 s each on 4 vCPUs (AMD EPYC), summing to 26 s.", "Its runs, timed or not, include those on the perfect crystal, and any on an element, but not those behind its hull of competing phases."]}}